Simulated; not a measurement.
{"formula": "RbTbSe2", "space_group": "R-3m", "property": "relaxed structure and ground state", "method": {"name": "r²SCAN+D4", "program": "our DFT code", "in_general": "The crystal is relaxed with density functional theory in our DFT code, a plane-wave PAW code, using r²SCAN+D4, with spin. That is r²SCAN, a meta-GGA functional, with the D4 correction for dispersion forces. DFT starts from a learned potential's guess (PET-MAD or PET-OMat) where that lies near the starting structure, and from the starting structure too where the guess goes far. A few collinear magnetic orders are tried wherever a moment survives, and the relaxation keeps the starting symmetry unless such an order lowers it. All this is at 0 K, for perfectly ordered crystals, without zero-point energy, spin–orbit coupling or a Hubbard U. D4 adds an attraction between pairs of atoms, whose strength goes by their elements, their numbers of neighbours and their estimated charges, and a term for triples. For many elements the pairs' strength can change abruptly with the number of neighbours, which put steps of up to 40 meV per atom in the energies of their measured crystals as we scaled the cells. Such steps turned up with Be, Na, Mg, K, Ca, Cr, Mn, Fe, Co, Ni, Rb, Sr, Tc, Ru, Pd, In, Sn, Cs, Ba, Eu, Re, Os, Tl and Pb, though seldom with some of them. Smaller ones, of up to about 7 meV per atom, also turned up with some of the other elements, most often Mo and W.", "caveats": ["Holding 4f in the core leaves false steps in formation energy. Beyond La's own error against measurement, our sesquioxides in plain r²SCAN are bound too weakly by 0.4 eV for each Pr, 0.25 for Nd and 0.1 for Sm, and too strongly by up to 0.1 for Tb to Er and 0.2 for Tm.", "The steps are smaller in alloys. The energy above competing phases mostly cancels these steps. A frozen 4f shell overstates the lanthanides' contraction. In our r²SCAN tests against measured cells, insulators' volumes were typically 2% too large with Pr or Nd and 1 to 2% too small with Dy to Tm, against 0.5% too large with Y, La or Lu.", "Our PAW files hold the 4f electrons of Tb in the core, as those of a trivalent ion, so its 4f moments and levels are left out unless a method treats that shell by name."]}, "notes": ["Tb is calculated as trivalent, with its 4f electrons held in the core, so their moment and levels are left out. Its PAW file is pslibrary's, regenerated by Quantum ESPRESSO 7.5's atomic code with an added f projector that was set by agreement with VASP.", "Holding 4f in the core leaves false steps in formation energy. Beyond La's own error against measurement, our sesquioxides in plain r²SCAN are bound too weakly by 0.4 eV for each Pr, 0.25 for Nd and 0.1 for Sm, and too strongly by up to 0.1 for Tb to Er and 0.2 for Tm. Gd's and Lu's, with 4f in the valence, are 0.15 and 0.2 too weak on that scale. The steps are smaller in alloys. The energy above competing phases mostly cancels these steps. A frozen 4f shell overstates the lanthanides' contraction. In our r²SCAN tests against measured cells, insulators' volumes were typically 2% too large with Pr or Nd and 1 to 2% too small with Dy to Tm, against 0.5% too large with Y, La or Lu.", "The dispersion term of r²SCAN+D4 can change abruptly with an atom's number of neighbours. As we scaled measured crystals' cells, this put steps of up to 11 meV per atom in the energies of some with Rb. We didn't check this crystal or its elements' references for such a step. One could make its cell and energy wrong."], "structure": {"cell": {"a": 4.221, "c": 23.764}, "sites": [["Rb", "3a", 0, 0, 0], ["Tb", "3b", 0, 0, 0.5], ["Se", "6c", 0, 0, 0.2325]], "relaxed_in": "r²SCAN+D4", "starting_structure": "a measured one from the Crystallography Open Database", "before_relaxation": {"space_group": "R-3m", "cell": {"a": 4.22, "c": 23.631}, "sites": [["Rb", "3a", 0, 0, 0], ["Tb", "3b", 0, 0, 0.5], ["Se", "6c", 0, 0, 0.2327]]}}, "values": {"volume_Å3_per_atom": 30.56, "density_g_per_cm3": 5.47, "band_gap_eV": 2.28, "least_direct_gap_eV": 3.01, "magnetic_order_without_4f_moments": "none"}, "measured": ["Measured at 153 K: a = 4.220 Å and c = 23.631 Å (Deng et al., Inorganic Chemistry, 2002; COD 4318775). The relaxed volume is 0.6% larger. In the measured cell, the relaxed fractional coordinates put every atom within 0.01 Å of its measured place."], "notes_on_the_results": {"notes": ["Relaxed RbTbSe₂: space group R-3m, 4 atoms in the primitive cell, 30.56 Å³ per atom, 5.47 g/cm³", "Neighbours: Rb has 6 Se at 3.42 Å [RbSe₆ octahedron, angles 76 to 104°]. Tb has 6 Se at 2.90 Å [TbSe₆ octahedron, angles 86 to 94°]. Se has 3 Tb at 2.90 Å and 3 Rb at 3.42 Å.", "Formation energy: −2.031 eV per atom, from bcc Rb (space group Im-3m), hcp Tb (space group P6_3/mmc) and trigonal Se (space group P3_121).", "Magnetism: no moments survive from a start with parallel spins. Tb's 4f moment is left out, since its 4f electrons are held in the core.", "Band gap (r²SCAN+D4): 2.28 eV, indirect, from Γ to the zone-boundary point k = (0, 0.5, 1). The least direct gap is 3.01 eV, at the zone-boundary point k = (0, 0.5, 1). Here k is in the reciprocal axes of the conventional cell."]}, "run_times": {"this_calculation": ["Our DFT code, r²SCAN+D4 single point, 2 runs (4 atoms): 5 s (392 k-points) and 8 s (100 k-points, spin-polarised) on 4 vCPUs (AMD EPYC).", "Our DFT code, r²SCAN+D4 relaxation (4 atoms, 100 k-points, 4 steps): 8 s on 4 vCPUs (AMD EPYC).", "Our DFT code, r²SCAN+D4 single point with band energies, 2 runs (4 atoms, 100 k-points): 4 s (bands at 8 k-points) and 5 s (bands at 68 k-points) on 4 vCPUs (AMD EPYC).", "Together these used 2.0 vCPU-minutes."]}}